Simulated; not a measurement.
{"formula": "Ca3AgBi2", "space_group": "Pnma", "property": "orbital make-up of the electronic states", "method": {"name": "r²SCAN+rVV10, with Löwdin's projections of the states", "program": "our DFT code", "known_error": "In our tests on 61 crystals, our DFT code and VASP agreed within 0.05 eV on a centre and 1 point on a share nine times in ten, but another choice of orbitals often changes a share by 10 to 60% of itself, and typically moves a centre by 0.1 eV, or by 0.3 for an early metal's d and 0.7 for a metal's p."}, "notes": ["Our DFT code projects the states on free atoms' orbitals, made orthogonal by Löwdin's method, and our own script averages over energy, so counts and shares are approximate.", "A shell's centre is the mean energy of the middle 80% of its filled states, over all its element's atoms, and its marks are the means around their 10% and 90% points. Its count includes its share of the bonds, so a formally empty shell has one too.", "Energies are from the valence-band top, and states are counted down to −12 eV, or −17 for Bi 6s and Bi 6p. A shell may have gaps between its marks, so its centre is a mean and needn't be a level. Weight in a distant band can pull a mark far out, and the centre too.", "The shares of the highest filled and the lowest empty state are means over any states that are degenerate with them. Those within 0.3 eV can differ, since a flatter band nearby can outweigh that state.", "The rest of the states lies in shells that aren't named, such as most elements' outer s, or in no orbital, as between the atoms. Most metals' empty p shells aren't projected on, so their neighbours' counts and shares take in part of that weight.", "The empty d shell of Ca is projected on for the shares, and not for the counts.", "The d shell of Ca is wide enough to take in part of the neighbours' states, so its weight in the filled states can be too high.", "These states are calculated without spin–orbit coupling, which would split Bi 6p.", "The remaining notes are on the crystal's structure and ground state.", "r²SCAN+rVV10 can choose the wrong magnetic order, or give one to a crystal that really has none."], "caution": "The crystal's structure or ground state is in some doubt; see the notes after the results.", "structure": {"cell": {"a": 12.44, "b": 4.677, "c": 12.369}, "sites": [["Ca", "4c", 0.0548, 0.25, 0.1254], ["Ca", "4c", 0.2228, 0.25, 0.7934], ["Ca", "4c", 0.3684, 0.25, 0.0561], ["Ag", "4c", 0.132, 0.25, 0.365], ["Bi", "4c", 0.3171, 0.25, 0.4992], ["Bi", "4c", 0.4924, 0.25, 0.8166]], "relaxed_in": "r²SCAN+rVV10", "starting_structure": "a calculated one from the Alexandria database"}, "values": {"filled_shells": {"Ag 4d": {"electrons_per_atom": 9.9, "centre_eV": -5.5, "lower_mark_eV": -5.7, "upper_mark_eV": -4.9}, "Bi 6s": {"electrons_per_atom": 1.8, "centre_eV": -11.12, "lower_mark_eV": -11.5, "upper_mark_eV": -9.0}, "Bi 6p": {"electrons_per_atom": 4.7, "centre_eV": -2.4, "lower_mark_eV": -4.5, "upper_mark_eV": -1.3}}, "shares_within_0.3_eV_of_the_valence_band_top_percent": {"Ca 3d": 51, "Bi 6p": 17, "Ag 4d": 2, "Bi 6s": 1, "the rest": 29}, "shares_within_0.3_eV_of_the_conduction_band_bottom_percent": {"Ca 3d": 59, "Bi 6p": 11, "Ag 4d": 1, "Bi 6s": 1, "the rest": 28}, "shares_of_the_highest_filled_state_percent": {"Ca 3d": 45, "Bi 6p": 23, "Ag 4d": 2, "Bi 6s": 1, "the rest": 29}, "shares_of_the_lowest_empty_state_percent": {"Ca 3d": 65, "Bi 6p": 13, "Ag 4d": 2, "the rest": 20}}, "ground_state": {"method": "r²SCAN+rVV10", "program": "our DFT code", "energy_above_hull_meV_per_atom": 74, "magnetic_order": "antiferromagnetic"}, "notes_on_the_results": {"notes": ["The remaining notes are on the crystal's structure and ground state.", "The ground state's band edges weren't searched for again with spin–orbit coupling, so its gap with that may be too wide.", "In r²SCAN+rVV10, a gap as narrow as this crystal's is often half the real one, or less."]}, "run_times": {"this_property": ["Our DFT code, r²SCAN+rVV10 single point with density of states, 2 runs (24 atoms, 54 k-points, 300-point k-mesh for the density of states, spin-polarised): 6.6 to 8.9 min each on 16 vCPUs (Intel Xeon).", "Of these, the runs added for the analysis of the shells (methods run: r²SCAN+rVV10) used 2.4 vCPU-hours.", "Of these, the runs added for the analysis of the band edges (methods run: r²SCAN+rVV10) used 1.8 vCPU-hours.", "A calculation may also rest on runs that weren't added for it."]}}